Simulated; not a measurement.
{"material": "amorphous SiO₂/largely crystalline HfO₂ with an oxide layer of 50% Sm and 50% Sr", "family": "dipole layers between amorphous silica and largely crystalline hafnia", "design": {"dopant": "Sm", "codopant": "Sr", "share": 50}, "added_cations_1e14_per_cm2": {"Sm": 3.63, "Sr": 3.63}, "method": "Learned potentials made this structure. NEP89 quenched the two films, and PET-MAD relaxed them, and then, with every mass set to 25 u, melted the middle of the stack at 5000 K, held it at 3200 K for 4.5 ps, cooled it to 1400 K in 9 ps and then to 100 K, and relaxed it. r²SCAN in our DFT code at 500 eV (PAW, Γ point, dipole correction) then relaxed it for up to 12 steps, towards 0.12 eV/Å. Atoms tagged 0 stayed where the potentials put them, and those tagged 2 moved as one body. The undoped stacks' and crystalline oxides' values were calculated beforehand in our DFT code, with the same PAW files. A threshold shift is the vacuum step of a blank, which is the same stack with a layer of HfO₂, less this stack's. The learned potential is poor for open 4f shells, so it melted Y in place of Sm, and only the DFT relaxation tells the two apart. There Sm is trivalent, with its 4f electrons held in the core, so their levels are left out of the gap.", "check_against_measurements": "This method missed its check: for six elements, differences between mean shifts were 0.32 V off, where 0.25 was allowed and predicting no change gives 0.44. That supports a large change's direction, and not its size. The other quantities are unchecked. No measured shift was compared for Sm. Measured with Sr alone, in other stacks: the most negative of five caps of unknown dose (Kirsch et al., Applied Physics Letters, 2008), whose shifts were 0.25 to 0.6 V in size (Sivasubramani et al., VLSI Symposium 2007).", "limits": "There is no silicon channel, gate metal or fixed charge, and the layer was put at the interface by hand. The potentials have no explicit long-range electrostatics. PET-MAD's energies favour large dipoles more than r²SCAN's do, so it probably exaggerates differences between layers. The slab's free faces can set its gap. The melt's height is fixed by an assumed volume for each oxide, which the added thickness mostly repeats.", "note": "This is one small glass. Its step scatters from glass to glass by 0.6 to 1.2 V, depending on the layer, so only the mean of many is a prediction. A state's shares are as our DFT code divides it among the atoms, and another division would give other shares.", "caution": "Some of these results are doubtful; see the notes after them.", "zero_of_the_shifts": "The blank only adds HfO₂ to HfO₂, which should shift nothing, yet its vacuum step lies 0.26 ± 0.05 V from that of the stack with no layer, for an unknown cause. So the zero of these shifts is unsure by about that much, and those from the blank were mostly more negative than the measured ones.", "threshold_shift_of_all_cells_V": {"mean": -0.923, "standard_error": 0.067, "cells": 128, "mean_from_the_stack_with_no_layer": -0.659}, "r2SCAN": {"vacuum_step_hafnia_less_silica_eV": -0.589, "slab_gap_eV": 3.688, "highest_filled_state_shares": {"O": 0.95, "Si": 0.0, "Hf": 0.04, "Sr": 0.0, "Sm": 0.01}, "lowest_empty_state_shares": {"O": 0.63, "Si": 0.11, "Hf": 0.06, "Sr": 0.12, "Sm": 0.07}, "threshold_shift_V": -1.051, "largest_force_left_eV_per_angstrom": 0.371, "dopants": {"Sm": {"effective_coordination_number": 5.25, "oxygen_bond_angstrom": 2.329, "share_of_its_oxygens_on_Si": 0.25, "share_of_its_oxygens_on_Hf": 0.65}, "Sr": {"effective_coordination_number": 4.35, "oxygen_bond_angstrom": 2.477, "share_of_its_oxygens_on_Si": 0.43, "share_of_its_oxygens_on_Hf": 0.43}}, "Si_O_Si_bridges": 45, "oxygens_on_one_Si": 6, "O_O_bonds": 0}, "HSE06_on_that_structure": {"vacuum_step_hafnia_less_silica_eV": -0.707, "slab_gap_eV": 4.707}, "structure_from_the_learned_potentials": {"cell_angstrom": [10.5, 10.5, 29.0], "elements": "O O Si O Si O Si O O O O Si O Si O O Si O O O O O O Si O O O O Si O O O Si Si Si O O Si O O Si O Si O O Si Si O O Si O Si Si O Si Si O O O O O O O O O O O Si O O Si Si O O Hf Hf O O O Hf Hf O O O O Hf Hf O Hf O Hf Hf O O O O O O O Hf Hf O O O O O O O O O Hf Hf O O O Hf Hf O O Hf O Hf O O O O Hf O Hf Hf O Hf Hf O O O O O Hf O Hf O O O O Sr O O Sm Sr O O Sr Sr O Sm Sm Sm O O O O", "tags": "000011001110110101010000001100001000010110110011101011110100011001001010111221221112122122212111212211112111122112121222212221112221122212121221111111111111111111", "positions_angstrom": [[2.664, 7.051, 7.451], [5.564, 3.476, 7.922], [6.219, 0.589, 6.952], [2.446, 10.055, 8.862], [5.623, 5.126, 10.905], [5.868, 0.361, 10.172], [6.163, 3.412, 6.422], [1.375, 8.033, 5.418], [4.159, 0.808, 12.093], [6.38, 6.122, 9.833], [0.538, 4.877, 14.044], [8.824, 4.387, 7.24], [4.674, 6.07, 11.848], [7.151, 4.061, 13.413], [7.292, 1.156, 8.064], [10.318, 6.184, 11.951], [5.41, 6.345, 5.928], [3.672, 7.18, 9.793], [6.736, 7.254, 5.619], [0.418, 10.323, 10.166], [0.376, 8.959, 7.669], [8.032, 5.595, 7.92], [9.531, 3.603, 8.48], [0.558, 3.048, 8.502], [3.46, 4.846, 8.5], [6.916, 9.828, 6.218], [6.727, 4.577, 11.939], [7.9, 2.147, 10.493], [0.179, 8.973, 6.071], [4.008, 6.889, 5.234], [3.392, 2.081, 8.522], [5.607, 4.732, 5.604], [8.729, 2.294, 11.874], [7.649, 8.38, 6.41], [3.836, 6.4, 8.378], [9.908, 4.815, 6.099], [5.872, 1.86, 5.955], [9.966, 4.894, 12.889], [5.21, 6.528, 7.527], [8.771, 6.984, 10.082], [9.59, 10.158, 11.056], [7.77, 8.082, 8.02], [3.828, 7.436, 11.422], [0.816, 7.841, 9.938], [9.162, 8.438, 5.772], [3.307, 0.58, 7.9], [7.646, 6.729, 8.96], [1.797, 10.324, 14.088], [6.432, 10.388, 12.758], [0.934, 4.253, 5.994], [9.77, 3.538, 12.0], [4.21, 3.451, 8.786], [7.313, 0.86, 9.662], [4.88, 8.704, 11.517], [1.058, 9.251, 9.092], [5.295, 10.29, 11.607], [0.987, 2.714, 5.372], [4.825, 3.812, 10.31], [1.383, 4.032, 7.523], [1.86, 5.415, 5.36], [4.829, 0.07, 7.648], [1.134, 2.882, 9.97], [8.326, 10.146, 10.076], [2.594, 0.757, 6.445], [7.766, 3.491, 6.44], [9.69, 8.711, 11.828], [0.278, 0.039, 5.564], [2.464, 6.873, 5.831], [2.598, 7.612, 12.433], [0.528, 1.597, 7.754], [10.085, 7.373, 10.896], [1.073, 1.298, 6.224], [7.917, 5.241, 17.766], [2.714, 3.73, 19.299], [1.05, 7.164, 18.22], [2.606, 8.742, 23.345], [1.136, 8.745, 21.952], [1.33, 7.116, 16.22], [9.107, 8.753, 21.744], [2.608, 1.74, 23.345], [8.669, 8.829, 19.724], [2.729, 6.681, 19.153], [7.556, 9.117, 17.946], [1.461, 10.493, 23.766], [4.698, 0.449, 15.704], [2.607, 5.238, 23.343], [0.024, 3.491, 22.23], [4.914, 1.814, 17.916], [7.861, 5.243, 23.329], [3.905, 6.99, 23.715], [5.27, 6.992, 22.239], [3.848, 1.864, 19.549], [3.904, 10.491, 23.72], [5.122, 3.482, 20.064], [7.829, 3.516, 19.754], [7.366, 10.289, 15.628], [9.107, 1.742, 21.747], [10.37, 3.622, 20.121], [1.139, 5.24, 21.946], [5.268, 10.492, 22.242], [4.053, 5.27, 19.623], [3.27, 2.468, 14.16], [4.563, 10.484, 20.012], [5.07, 7.034, 20.141], [3.853, 8.746, 21.759], [0.15, 5.225, 18.063], [5.204, 5.454, 17.95], [7.422, 1.499, 17.919], [9.558, 8.268, 14.716], [6.383, 8.743, 21.946], [5.271, 3.491, 22.239], [1.008, 3.29, 18.326], [2.106, 9.035, 18.628], [6.385, 1.74, 21.953], [1.637, 3.145, 16.458], [0.026, 6.992, 22.228], [3.911, 8.62, 19.509], [9.158, 6.995, 23.697], [6.714, 10.49, 23.764], [7.86, 8.743, 23.331], [9.111, 5.244, 21.744], [6.632, 7.049, 17.856], [1.46, 3.492, 23.766], [9.156, 10.495, 23.708], [3.857, 1.739, 21.759], [2.193, 1.322, 18.471], [8.946, 9.287, 16.311], [10.332, 6.961, 20.057], [7.862, 1.741, 23.335], [0.022, 10.495, 22.232], [3.905, 3.488, 23.715], [6.074, 0.085, 17.23], [8.62, 1.65, 19.661], [6.385, 5.243, 21.945], [6.716, 3.496, 23.76], [1.463, 6.989, 23.76], [5.088, 8.684, 17.883], [9.155, 3.494, 23.7], [0.699, 10.487, 18.326], [3.857, 5.238, 21.759], [9.07, 5.23, 19.565], [1.139, 1.743, 21.95], [6.716, 6.994, 23.759], [10.222, 10.398, 20.078], [9.595, 0.914, 12.092], [7.245, 8.402, 13.77], [7.757, 7.007, 19.568], [6.037, 3.825, 14.51], [2.472, 1.143, 15.649], [2.713, 4.636, 15.008], [8.468, 5.047, 13.693], [0.168, 10.422, 16.404], [1.931, 1.644, 11.889], [9.461, 5.821, 15.89], [7.65, 10.479, 20.146], [1.239, 8.355, 14.175], [6.466, 3.514, 18.093], [5.297, 1.581, 13.956], [7.697, 2.516, 13.122], [10.001, 8.599, 18.067], [10.116, 1.798, 18.279], [7.455, 7.364, 16.078]]}, "structure_after_r2SCAN": {"cell_angstrom": [10.5, 10.5, 29.0], "elements": "O O Si O Si O Si O O O O Si O Si O O Si O O O O O O Si O O O O Si O O O Si Si Si O O Si O O Si O Si O O Si Si O O Si O Si Si O Si Si O O O O O O O O O O O Si O O Si Si O O Hf Hf O O O Hf Hf O O O O Hf Hf O Hf O Hf Hf O O O O O O O Hf Hf O O O O O O O O O Hf Hf O O O Hf Hf O O Hf O Hf O O O O Hf O Hf Hf O Hf Hf O O O O O Hf O Hf O O O O Sr O O Sm Sr O O Sr Sr O Sm Sm Sm O O O O", "tags": "000011001110110101010000001100001000010110110011101011110100011001001010111221221112122122212111212211112111122112121222212221112221122212121221111111111111111111", "positions_angstrom": [[2.664, 7.051, 7.451], [5.564, 3.476, 7.922], [6.219, 0.589, 6.952], [2.446, 10.055, 8.862], [5.586, 5.079, 10.961], [5.893, 0.184, 10.055], [6.163, 3.412, 6.422], [1.375, 8.033, 5.418], [4.41, 0.626, 12.126], [6.404, 6.067, 9.903], [0.69, 4.651, 13.702], [8.824, 4.387, 7.24], [4.534, 5.992, 11.826], [7.358, 4.159, 13.471], [7.292, 1.156, 8.064], [10.486, 6.215, 11.786], [5.41, 6.345, 5.928], [3.714, 7.214, 9.762], [6.736, 7.254, 5.619], [0.449, 10.369, 10.114], [0.376, 8.959, 7.669], [8.032, 5.595, 7.92], [9.531, 3.603, 8.48], [0.558, 3.048, 8.502], [3.46, 4.846, 8.5], [6.916, 9.828, 6.218], [6.574, 4.584, 12.126], [7.756, 2.124, 10.491], [0.179, 8.973, 6.071], [4.008, 6.889, 5.234], [3.392, 2.081, 8.522], [5.607, 4.732, 5.604], [8.74, 2.342, 11.755], [7.649, 8.38, 6.41], [3.836, 6.4, 8.378], [9.908, 4.815, 6.099], [5.872, 1.86, 5.955], [10.091, 4.877, 12.611], [5.21, 6.528, 7.527], [8.753, 7.017, 10.105], [9.632, 10.218, 11.003], [7.77, 8.082, 8.02], [3.864, 7.442, 11.388], [0.87, 7.855, 9.862], [9.162, 8.438, 5.772], [3.307, 0.58, 7.9], [7.64, 6.721, 8.971], [1.85, 10.96, 13.654], [6.774, 10.21, 12.522], [0.934, 4.253, 5.994], [9.66, 3.657, 11.632], [4.21, 3.451, 8.786], [7.313, 0.804, 9.635], [5.09, 8.533, 11.502], [1.061, 9.283, 9.073], [5.494, 10.126, 11.542], [0.987, 2.714, 5.372], [4.822, 3.766, 10.318], [1.383, 4.032, 7.523], [1.86, 5.415, 5.36], [4.829, 0.07, 7.648], [1.189, 2.939, 9.94], [8.402, 10.158, 9.985], [2.594, 0.757, 6.445], [7.766, 3.491, 6.44], [9.754, 8.75, 11.73], [0.278, 0.039, 5.564], [2.464, 6.873, 5.831], [2.661, 7.783, 12.37], [0.528, 1.597, 7.754], [10.141, 7.417, 10.808], [1.073, 1.298, 6.224], [8.116, 5.661, 17.284], [2.871, 4.035, 18.901], [1.201, 7.496, 17.847], [2.845, 9.051, 22.856], [1.374, 9.054, 21.462], [1.466, 7.386, 15.847], [9.345, 9.062, 21.255], [2.847, 2.049, 22.855], [8.83, 9.138, 19.294], [2.898, 6.997, 18.743], [7.604, 9.381, 17.59], [1.699, 10.802, 23.276], [4.69, 0.422, 15.517], [2.846, 5.547, 22.853], [0.262, 3.8, 21.74], [4.949, 2.205, 17.337], [8.099, 5.553, 22.84], [4.144, 7.3, 23.226], [5.509, 7.302, 21.75], [4.011, 2.22, 19.05], [4.142, 10.8, 23.231], [5.311, 3.783, 19.568], [8.031, 3.858, 19.185], [7.33, 10.744, 15.359], [9.346, 2.052, 21.258], [10.55, 3.888, 19.657], [1.377, 5.55, 21.457], [5.506, 10.801, 21.752], [4.248, 5.553, 19.15], [3.788, 2.799, 13.88], [4.793, 10.793, 19.324], [5.276, 7.323, 19.652], [4.091, 9.055, 21.27], [0.305, 5.542, 17.663], [5.339, 5.781, 17.462], [7.482, 1.719, 17.615], [9.597, 8.51, 14.362], [6.621, 9.053, 21.456], [5.51, 3.801, 21.75], [1.174, 3.601, 17.9], [2.226, 9.358, 18.174], [6.623, 2.05, 21.463], [1.921, 3.669, 16.085], [0.264, 7.302, 21.738], [4.028, 8.875, 19.051], [9.396, 7.305, 23.208], [6.953, 10.8, 23.274], [8.098, 9.053, 22.842], [9.349, 5.554, 21.255], [6.769, 7.331, 17.484], [1.699, 3.802, 23.276], [9.394, 10.804, 23.218], [4.095, 2.048, 21.269], [2.301, 1.648, 18.005], [8.87, 9.577, 15.889], [10.535, 7.302, 19.606], [8.1, 2.05, 22.846], [0.261, 10.804, 21.743], [4.143, 3.797, 23.226], [6.055, 0.314, 17.049], [8.787, 1.977, 19.19], [6.623, 5.553, 21.456], [6.954, 3.805, 23.271], [1.701, 7.299, 23.271], [5.168, 8.843, 17.438], [9.394, 3.803, 23.211], [0.802, 10.786, 17.794], [4.095, 5.548, 21.269], [9.221, 5.536, 19.1], [1.377, 2.053, 21.461], [6.955, 7.304, 23.269], [10.406, 10.717, 19.574], [9.598, 0.982, 12.004], [7.478, 8.055, 13.253], [7.937, 7.29, 19.189], [6.598, 4.003, 14.843], [2.718, 1.606, 15.376], [2.938, 5.036, 14.462], [8.636, 5.206, 13.444], [0.258, 10.562, 15.87], [2.381, 1.898, 11.802], [9.74, 6.14, 15.518], [7.85, 10.79, 19.764], [1.306, 8.923, 14.044], [6.667, 3.826, 17.336], [5.736, 1.436, 13.88], [7.853, 2.618, 13.098], [10.077, 8.892, 17.594], [10.244, 2.109, 17.714], [7.544, 7.725, 15.662]]}, "notes_on_the_results": {"known_limit": "Where our DFT code holds a lanthanide's 4f shell in the core, it uses pslibrary's PAW files with an added f projector. That projector was set by agreement with VASP, so a repeat in VASP isn't wholly independent. "}, "run_times": ["melt and quench of 2 cells with the learned potential PET-MAD, 64 runs (162 atoms): 2,085 to 5,682 s each on 4 vCPUs (AMD EPYC, Intel Xeon).", "r²SCAN relaxation in our DFT code, 128 runs (162 atoms): 158 to 825 s each on 16 vCPUs (AMD EPYC, Intel Xeon).", "HSE06 single point in our DFT code, 4 runs (162 atoms): 717 to 1,024 s each on 16 vCPUs (Intel Xeon)."]}